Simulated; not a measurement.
{"formula": "Ba2YReO6", "space_group": "Fm-3m", "property": "a calculation that gave no result", "of": {"calculation": "magnetocrystalline anisotropy", "settings": {"functional": "r2SCAN", "self-consistent": false}}, "method": {"name": "magnetocrystalline anisotropy, for the crystal as relaxed in r²SCAN", "program": "dft"}, "notes": ["The remaining notes are on the crystal's structure and ground state.", "Without a U, r²SCAN can turn an insulating oxide or halide with moments into a metal.", "The magnetic orders were compared without spin–orbit coupling, which is strong on Re, and can change which is lowest.", "r²SCAN can give a metal moments that are too large, or that the real one lacks, and can choose the wrong order."], "caution": "The crystal's structure or ground state is in some doubt; see the notes after the results.", "structure": {"cell": {"a": 8.384}, "sites": [["Ba", "8c", 0.25, 0.25, 0.25], ["Y", "4a", 0, 0, 0], ["Re", "4b", 0.5, 0.5, 0.5], ["O", "24e", 0.2655, 0, 0]], "relaxed_in": "r²SCAN", "starting_structure": "a calculated one from the Materials Project"}, "ground_state": {"method": "r²SCAN", "program": "dft", "energy_above_hull_meV_per_atom": 0, "magnetic_order": "ferromagnetic", "kind_of_order_is_decided_in_this_method": false}, "notes_on_the_results": {"notes": ["No orbital moments are given, since the spins' response to spin–orbit coupling could not be solved. By its cubic symmetry the crystal has no anisotropy of second order.", "The remaining notes are on the crystal's structure and ground state.", "The magnetic order is undecided, since the lowest states are too close to rank with confidence.", "The Re ions lie on a symmetry axis and, by a rough count from the net moment, may have their d level partly filled. Uniform strains that split it led to no clearly lower state, but no run started from a Jahn–Teller distortion that alternates from ion to ion. So r²SCAN could have missed a gap that needs such a distortion, or an order of the orbitals or charges."]}, "run_times": {"this_calculation": ["r²SCAN single point with force-theorem magnetic anisotropy, stopped by an error (10 atoms, 7×7×7 k-mesh, spin-polarised): 16 s on 16 vCPUs (AMD EPYC)."]}}